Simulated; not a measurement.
{"formula": "Fe2B7", "space_group": "Pbam", "property": "a calculation that gave no result", "of": {"calculation": "a search for hops corrected by DFT", "settings": {"ion": "B", "by": "vacancy", "directions": 3}}, "method": {"name": "a search for hops corrected by DFT, for the crystal as relaxed in r²SCAN", "program": "UPET 0.3.1, and the DFT code"}, "notes": ["The remaining notes are on the crystal's structure and ground state.", "The measured crystal that matches it was made under high pressure, and may be only metastable at normal pressure.", "r²SCAN puts the magnetic metals Cr, Fe and Co too low in energy beside many of their compounds, so one that has been made can seem unstable, most of all where that element is among its competing phases.", "r²SCAN can give a metal moments that are too large, or that the real one lacks, and can choose the wrong order."], "caution": "The crystal's structure or ground state is in some doubt; see the notes after the results.", "structure": {"cell": {"a": 10.579, "b": 16.985, "c": 2.867}, "sites": [["Fe", "4g", 0.0319, 0.2216, 0], ["Fe", "4g", 0.11, 0.9667, 0], ["Fe", "4h", 0.1784, 0.6215, 0.5], ["Fe", "4h", 0.2336, 0.3843, 0.5], ["B", "4g", 0.0573, 0.5537, 0], ["B", "4g", 0.1004, 0.4451, 0], ["B", "4g", 0.1383, 0.838, 0], ["B", "4g", 0.1444, 0.7195, 0], ["B", "4g", 0.2078, 0.1792, 0], ["B", "4g", 0.2125, 0.2884, 0], ["B", "4g", 0.2116, 0.5223, 0], ["B", "4h", 0.0254, 0.3992, 0.5], ["B", "4h", 0.0375, 0.0478, 0.5], ["B", "4h", 0.0445, 0.7008, 0.5], ["B", "4h", 0.0533, 0.8685, 0.5], ["B", "4h", 0.1082, 0.302, 0.5], ["B", "4h", 0.124, 0.1404, 0.5], ["B", "4h", 0.194, 0.0367, 0.5]], "relaxed_in": "r²SCAN", "starting_structure": "a measured one from the Crystallography Open Database"}, "ground_state": {"method": "r²SCAN", "program": "dft", "energy_above_hull_meV_per_atom": 15, "magnetic_order": "antiferromagnetic", "kind_of_order_is_decided_in_this_method": false}, "notes_on_the_results": {"notes": ["No barrier is given for B by vacancies in all three directions, since DFT didn't settle the saddle in 10 steps from the learned potential's structure. The search ran in the learned potential PET-OMat, in a supercell of 216 atoms that repeats every 8.6 Å, with the crystal's lattice held. The vacancy is neutral, since the crystal is a metal. As the potential relaxes it in this supercell, without DFT, the vacancy is lowest at B11. It is 0.02 eV higher at B5, 0.08 eV higher at B1, 0.09 eV higher at B12 and 0.20 eV higher at B3. In r²SCAN, B11 is the lowest, and B12 is 0.03 eV higher, B5 is 0.22 eV higher, B10 is 0.22 eV higher, B1 is 0.24 eV higher and B3 is 0.30 eV higher. Energies are counted from the vacancy's lowest form, and the potential's values, in the same supercell, are in brackets. Those values and all of the potential's other figures below come from structures that the potential relaxed and DFT didn't. The vacancy's hops calculated in r²SCAN are one from B5 to B13, of 1.81 Å, with its saddle at 1.18 eV (1.24); one from B5 to B6, of 1.85 Å along b, at 1.37 eV (1.27); one from B3 to B6, of 1.79 Å in the ab plane, at 1.40 eV (1.19); one from B9 to B9, of 1.81 Å in the ab plane, at 1.45 eV (1.13); one from B11 to B13, of 1.88 Å in the ab plane, at 1.49 eV (1.35). DFT's steps broke off before they had settled the saddle at 1.37 eV, so that energy is only the last step's, and is no result. The potential's own energies, on structures that it relaxed and DFT didn't, give 1.35 eV in this supercell. Taken as they stand, DFT's give a path in all three directions at 1.49 eV. That figure comes from a run that broke down, so it is no result. The path also needs 7 other kinds of hop, with lower saddles, which only the potential calculated. In the supercell the potential has 0.55 eV for the saddle that limits its own easiest path, and on the same structures, with no atom moved, a second potential, MACE-MPA-0, has 0.76 eV.", "The remaining notes are on the crystal's structure and ground state.", "The magnetic order is undecided, since the lowest states are too close to rank with confidence.", "Against the structure on which the magnetic orders were first compared, the lowest one's relaxation shifts atoms by up to 0.10 Å."]}, "run_times": {"this_calculation": ["The learned potential PET-OMat, relaxations and nudged elastic bands for a vacancy's hops, then single points of the smaller cell in MACE-MPA-0 (215 atoms, at least 21 paths, minima and saddles relaxed again with 431 atoms): 56 min on 16 vCPUs (AMD EPYC).", "The learned potential PET-OMat, finite-difference Hessian to precondition DFT's steps, 11 runs (215 atoms): 7.1 to 12 min each on 4 vCPUs (AMD EPYC), summing to 1.9 h.", "r²SCAN single point, 77 runs (215 atoms, 36 k-points, spin-polarised): 6.6 to 17 min each on 16 vCPUs (AMD EPYC), summing to 13 h.", "Together these used 227 vCPU-hours."]}}